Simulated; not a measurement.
{"formula": "Na3PS4", "space_group": "P-42_1c", "property": "a first look at the phonon spectrum and its stability", "method": {"name": "harmonic phonons in a learned potential, starting from the crystal as relaxed in r²SCAN", "program": "the learned potential PET-OMat", "settings": {"potential": "PET-OMat"}, "run_in": "PET-OMat", "by_quantity": ["standard entropy: PET-OMat, harmonic, on a structure that the potential relaxed and DFT didn't, at 298 K", "heat capacity: PET-OMat, harmonic, at constant volume, on a structure that the potential relaxed and DFT didn't, at 298 K", "highest phonon at Γ without LO–TO splitting: PET-OMat, harmonic, on a structure that the potential relaxed and DFT didn't"], "in_general": "The potential, and not DFT, relaxes the crystal. Force constants come from moving each atom in a supercell. A potential has no electric fields or spins, so the LO–TO splitting is missing. In PET-MAD, 14 of 217 non-magnetic crystals known at room temperature have imaginary modes, and nine in ten of the stable ones' entropies lie within 8% of measured ones (CRC Handbook; Robie and Hemingway, 1995). The potential gives the forces, and no DFT is run. Our own scripts relax the crystal, and find the force constants and frequencies at the calculated wavevectors. phonopy interpolates, and the scripts sum over its modes."}, "notes": ["Dispersion: every mode's frequency in cm⁻¹ along three lines from Γ, in the reciprocal axes of the conventional cell, up to the wave that doubles the primitive cell. A point with * is interpolated."], "structure": {"cell": {"a": 6.925, "c": 7.114}, "sites": [["Na", "2a", 0, 0, 0], ["Na", "4d", 0, 0.5, 0.0844], ["P", "2b", 0, 0, 0.5], ["S", "8e", 0.151, 0.1914, 0.3349]], "relaxed_in": "r²SCAN", "starting_structure": "a measured one from the Crystallography Open Database"}, "values": {"has_no_imaginary_phonon_by_a_learned_potential": true, "lowest_optical_phonon_at_Γ_(negative_if_imaginary)_by_a_learned_potential_in_cm⁻¹": 22, "highest_phonon_at_Γ_without_the_LO_shift_by_a_learned_potential_in_cm⁻¹": 537, "lowest_phonon_among_the_waves_that_double_the_cell_(negative_if_imaginary)_by_a_learned_potential_in_cm⁻¹": 24, "most_imaginary_phonon_(negative_or_0_if_there_is_none)_by_a_learned_potential_in_cm⁻¹": 0, "top_of_the_phonon_spectrum_by_a_learned_potential_in_cm⁻¹": 540, "mean_phonon_frequency_by_a_learned_potential_in_cm⁻¹": 205, "ratio_of_the_lowest_phonon_gap's_upper_edge_to_its_lower_(1_if_there_is_no_gap)_by_a_learned_potential": 1.11, "zero-point_energy_by_a_learned_potential_in_meV_per_atom": 38.1, "vibrational_entropy_at_298_K_by_a_learned_potential_in_J/(K·mol_of_atoms)": 32.6, "harmonic_heat_capacity_at_298_K_by_a_learned_potential_in_J/(K·mol_of_atoms)": 22.4}, "notes_on_the_results": {"notes": ["Harmonic phonons in the learned potential PET-OMat, which learned PBE, from moving each atom in a supercell at least 19 Å across. The potential itself relaxed the crystal, to 21.95 Å³ per atom, and every value here is for that structure, which DFT didn't relax. The potential has no electric fields, so a polar insulator's LO–TO splitting is missing, and the top of its spectrum may be too low.", "Stability: no mode is imaginary at the wavevectors that were calculated, and the interpolation finds none between them, though it can miss a weak instability to a uniform strain.", "At Γ the optical modes are at 22 (×2), 62, 70 (×2), 78, 90, 91 (×2), 111 (×2), 117 (×2), 120, 132, 142 (×2), 145, 147 (×2), 156, 161, 165, 184 (×2), 186 (×2), 200, 201, 214, 215, 258, 259, 268 (×2), 269 (×2), 389, 394, 506, 506 (×2), 535 and 537 (×2) cm⁻¹. The whole spectrum's top is 540 cm⁻¹.", "On the zone's boundary, where a wave doubles the cell, the lowest mode at each point is 24 cm⁻¹ at Z, 32 cm⁻¹ at X, 35 cm⁻¹ at M, 42 cm⁻¹ at R and 61 cm⁻¹ at A. The softest has 67% of its kinetic energy on Na and 31% on S, and moves the atoms mostly perpendicular to c. Na moves furthest.", "Branches, with each element's share of their kinetic energy: 34 from 0 to 229 cm⁻¹ (52% Na, 43% S); 6 from 255 to 274 cm⁻¹ (86% S, 11% P); 2 from 389 to 394 cm⁻¹ (100% S); 6 from 506 to 540 cm⁻¹ (64% P, 35% S). The widest gap between them spans 115 cm⁻¹. The lowest gap runs from 229 to 255 cm⁻¹, and the frequency of its upper edge is 1.11 times that of its lower edge.", "The mean frequency is 205 cm⁻¹. By element it is 127 for Na, 390 for P and 216 for S. At 298 K the root-mean-square displacement along one axis, averaged over all directions, is 0.216 Å for Na, 0.118 Å for P and 0.147 Å for S.", "The zero-point energy is 38.1 meV per atom, and the vibrational free energy, with it, is −15 meV per atom at 298 K, −145 at 600 K and −376 at 1000 K. At 298 K the entropy is 32.6 and the heat capacity at constant volume 22.4 J/(K·mol of atoms), which is 90% of 3R. These leave out anharmonicity, thermal expansion and any part of the electrons or spins.", "Along (ζ, 0, 0), ζ = 0: 0 (×3), 22 (×2), 62, 70 (×2), 78, 90, 91 (×2), 111 (×2), 117 (×2), 120, 132, 142 (×2), 145, 147 (×2), 156, 161, 165, 184 (×2), 186 (×2), 200, 201, 214, 215, 258, 259, 268 (×2), 269 (×2), 389, 394, 506, 506 (×2), 535, 537 (×2); ζ = 1/4*: 24, 27, 28, 48, 51, 56, 72, 78, 84, 85, 94, 97, 106, 110, 118, 119, 124, 124, 138, 140, 145, 147, 151, 159, 163, 164, 176, 178, 185 (×2), 202, 202, 221, 223, 258, 259, 267, 268, 270, 271, 390, 392, 510, 511, 520, 530, 531, 539; ζ = 1/2: 32 (×2), 46 (×2), 73 (×2), 78 (×2), 83 (×2), 98 (×2), 110 (×2), 117 (×2), 124 (×2), 132 (×2), 147 (×2), 157 (×2), 163 (×2), 170 (×2), 185 (×2), 202 (×2), 229 (×2), 258 (×2), 266 (×2), 272 (×2), 391 (×2), 518 (×2), 520 (×2), 538 (×2).", "Along (ζ, ζ, 0), ζ = 0: as above; ζ = 1/4*: 21, 45, 46, 54, 59, 63, 75, 76, 81, 88, 90, 103, 106, 111, 115, 123, 123, 128, 134, 138, 143, 147, 153, 159, 162, 162, 166, 173, 183, 187, 206, 209, 223, 224, 258, 259, 265, 268, 271, 272, 391, 392, 511, 513, 526, 529, 529, 536; ζ = 1/2: 35 (×2), 68 (×2), 75 (×2), 77 (×2), 83 (×2), 90 (×2), 118 (×2), 119 (×2), 128 (×2), 139 (×2), 141 (×2), 149 (×2), 154 (×2), 166 (×2), 182 (×2), 214 (×2), 228 (×2), 259 (×2), 260 (×2), 274 (×2), 392 (×2), 516 (×2), 520 (×2), 534 (×2).", "Along (0, 0, ζ), ζ = 0: as above; ζ = 1/4*: 12 (×2), 35 (×2), 43, 63 (×2), 80, 88 (×2), 90, 98, 108 (×2), 120 (×2), 120, 136, 137, 143 (×2), 147 (×2), 154, 157, 159, 185 (×2), 186 (×2), 206, 206, 214, 216, 260, 261, 268 (×2), 269 (×2), 390, 393, 510 (×2), 518, 531 (×2), 537; ζ = 1/2: 24 (×2), 35 (×2), 66 (×2), 79 (×2), 80 (×2), 109 (×2), 111 (×2), 120 (×2), 120 (×2), 144 (×2), 144 (×2), 148 (×2), 154 (×2), 184 (×2), 187 (×2), 210 (×2), 216 (×2), 262 (×2), 267 (×2), 270 (×2), 391 (×2), 517 (×2), 523 (×2), 535 (×2)."]}, "run_times": {"this_calculation": ["The learned potential PET-OMat, relaxation, and finite-displacement phonons in a supercell (256 atoms, 96 displacements): 52 s on 4 vCPUs (AMD EPYC).", "phonopy, phonon spectrum and thermal properties from given force constants (16 atoms): 2 s on 4 vCPUs (AMD EPYC).", "phonopy, phonon dispersion from given force constants (16 atoms): 2 s on 4 vCPUs (AMD EPYC).", "Together these used 3.7 vCPU-minutes."]}}